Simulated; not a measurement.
{"formula": "Sc4Co2Ru", "space_group": "R-3m", "property": "altermagnetism and spin splitting", "method": {"name": "r²SCAN", "program": "dft", "known_error": "Its classing of a given order agreed with a second analysis for all 137 antiferromagnets in our tests, so it is as sure as the calculated order and structure."}, "notes": ["The remaining notes are on the crystal's structure and ground state.", "r²SCAN puts the magnetic metals Cr, Fe and Co too low in energy beside many of their compounds, so one that has been made can seem unstable, most of all where that element is among its competing phases."], "caution": "The crystal's structure or ground state is in some doubt; see the notes after the results.", "values": {"is_altermagnet": false, "largest_spin_moment_within_a_sphere_μB": 0.69}, "structure": {"cell": {"a": 4.462, "c": 21.262}, "sites": [["Sc", "6c", 0, 0, 0.1263], ["Sc", "6c", 0, 0, 0.3782], ["Co", "6c", 0, 0, 0.2532], ["Ru", "3a", 0, 0, 0]], "relaxed_in": "r²SCAN", "starting_structure": "a calculated one from the Alexandria database"}, "ground_state": {"method": "r²SCAN", "program": "dft", "energy_above_hull_meV_per_atom": 169, "magnetic_order": "antiferromagnetic", "kind_of_order_is_decided_in_this_method": false}, "notes_on_the_results": {"notes": ["In the calculated order, spins are parallel out to 4.46 Å, and opposed in all of the Co–Co pairs at 4.49 Å and in none at 6.18 Å. The real crystal's pattern can be another.", "It isn't an altermagnet, since a translation takes one spin's atoms to the other's, which makes the two spins' bands the same at every k-point. None of the orders that were searched is one.", "The remaining notes are on the crystal's structure and ground state.", "The magnetic order is undecided, since the lowest states are too close to rank with confidence. Only some starts reach its moments, and DFT often gives such a metal moments that the real one lacks, so this one's may not be real."]}}